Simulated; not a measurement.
{"formula": "CuCo5O8", "space_group": "R-3m", "property": "orbital make-up of the electronic states", "method": {"name": "r²SCAN+U (U = 2.3 eV on Co), with Löwdin's projections of the states", "program": "our DFT code", "known_error": "In our tests on eleven compounds of Cr to Ni, VASP's U, which acts on other orbitals than our DFT code's, gave the d states 1 to 9 points more of the valence edge, in one made the lowest empty state another band's, and moved the d states' centre up by up to 0.4 eV and the anion's p down by up to 0.6 in the five where those were compared, while another choice of orbitals often changes a share by 10 to 60% of itself."}, "notes": ["Our DFT code projects the states on free atoms' orbitals, made orthogonal by Löwdin's method, and our own script averages over energy, so counts and shares are approximate.", "A shell's centre is the mean energy of the middle 80% of its filled states, over all its element's atoms, and its marks are the means around their 10% and 90% points. Its count includes its share of the bonds, so a formally empty shell has one too.", "What a shell has below the lowest energy that is counted, as in the 2s bands of N, O and F, is left out, so its count can be short.", "Energies are from the valence-band top, and states are counted down to −12 eV. A shell may have gaps between its marks, so its centre is a mean and needn't be a level. Weight in a distant band can pull a mark far out, and the centre too.", "The U lowers the filled states of the shell that it acts on and raises the empty ones, so these figures depend on its size.", "The shares of the highest filled and the lowest empty state are means over any states that are degenerate with them. Those within 0.3 eV can differ, since a flatter band nearby can outweigh that state.", "The rest of the states lies in shells that aren't named, such as most elements' outer s, or in no orbital, as between the atoms. Most metals' empty p shells aren't projected on, so their neighbours' counts and shares take in part of that weight.", "The remaining notes are on the crystal's structure and ground state.", "r²SCAN binds monovalent Cu in oxides too weakly against divalent Cu and the metal, by about 0.1 eV for each Cu atom in our test against measurement. So it makes Cu₂O unstable against CuO and Cu, though the real one is stable.", "r²SCAN+U can choose the wrong magnetic order, or give one to a crystal that really has none."], "caution": "The crystal's structure or ground state is in some doubt; see the notes after the results.", "values": {"filled_shells": {"Cu 3d": {"electrons_per_atom": 8.9, "centre_eV": -3.69, "lower_mark_eV": -6.1, "upper_mark_eV": -1.7}, "Co 3d": {"electrons_per_atom": 7.2, "centre_eV": -2.58, "lower_mark_eV": -5.7, "upper_mark_eV": -0.8}, "O 2p": {"electrons_per_atom": 5.1, "centre_eV": -4.01, "lower_mark_eV": -6.4, "upper_mark_eV": -1.1}}, "shares_within_0.3_eV_of_the_valence_band_top_percent": {"Co 3d": 44, "O 2p": 44, "Cu 3d": 10, "the rest": 2}, "shares_within_0.3_eV_of_the_conduction_band_bottom_percent": {"Cu 3d": 46, "O 2p": 42, "Co 3d": 7, "the rest": 5}, "shares_of_the_highest_filled_state_percent": {"O 2p": 51, "Co 3d": 39, "Cu 3d": 8, "the rest": 2}, "shares_of_the_lowest_empty_state_percent": {"Cu 3d": 48, "O 2p": 38, "Co 3d": 7, "the rest": 7}}, "structure": {"cell": {"a": 5.727, "c": 14.156}, "sites": [["Cu", "3a", 0, 0, 0], ["Co", "6c", 0, 0, 0.3753], ["Co", "9d", 0.5, 0, 0.5], ["O", "6c", 0, 0, 0.2364], ["O", "18h", 0.1509, 0.8491, 0.0909]], "relaxed_in": "r²SCAN+U (U = 2.3 eV on Co)", "starting_structure": "a calculated one from the Materials Project"}, "ground_state": {"method": "r²SCAN+U", "program": "our DFT code", "energy_above_hull_meV_per_atom": 8, "magnetic_order": "antiferromagnetic"}, "notes_on_the_results": {"notes": ["The remaining notes are on the crystal's structure and ground state.", "The crystal's relaxation began in space group C2/m with 28 atoms in the primitive cell, and ended within 0.03 Å of the higher symmetry of space group R-3m.", "One compound that might be among its lowest competing phases, Cu₅Co₁₉O₃₂ (structure by analogy, space group R3m, with 56 atoms in its primitive cell), went uncalculated, so the energy above the hull may be too low.", "The electrons with a U may settle in several states, and this is the lowest that a search found in this cell.", "The crystal has moments on Cu, which has no U, and in our tests on such compounds the gap in r²SCAN+U was typically a third of HSE06's."]}, "run_times": {"this_property": ["Our DFT code, r²SCAN+U single point with density of states (28 atoms, 6×6×6 k-mesh, 12×12×12 k-mesh for the density of states, spin-polarised): 2.8 min on 16 vCPUs (AMD EPYC)."]}}